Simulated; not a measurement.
{"formula": "SrPtAuBi2", "space_group": "P2_1/m", "property": "plasma frequency and Fermi velocity", "method": {"name": "r²SCAN+rVV10", "program": "The DFT code and BoltzTraP2 26.3.1", "known_error": "In our tests on 28 metals, its plasma frequencies missed the measured ones by 13% in the median and were mostly too high, most of all in the magnets Fe and FeSn, at 1.7 and 2.6 times the measured."}, "notes": ["BoltzTraP2 interpolated the bands from 4396 irreducible k-points. The sums over the Fermi surface are at 300 K, without spin–orbit coupling. The plasma frequency is Drude's, unscreened. All electrons are taken to have one mean free path λ, which isn't calculated. Correlations that make electrons heavier are left out."], "values": {"plasma_frequency_eV": 3.51, "rms_fermi_velocity_1e5_m_per_s": 5.73, "resistivity_times_mean_free_path_1e-16_ohm_m2": 24.4, "lowest_plasma_frequency_eV": 2.22, "highest_plasma_frequency_eV": 4.11, "resistivity_times_mean_free_path_along_best_axis_1e-16_ohm_m2": 18.0, "resistivity_times_mean_free_path_along_worst_axis_1e-16_ohm_m2": 51.6}, "structure": {"cell": {"a": 5.082, "b": 4.651, "c": 11.244, "beta": 92.66}, "sites": [["Sr", "2e", 0.2068, 0.25, 0.2319], ["Pt", "2e", 0.8376, 0.25, 0.997], ["Au", "2e", 0.2415, 0.25, 0.6497], ["Bi", "2e", 0.3287, 0.25, 0.8941], ["Bi", "2e", 0.7398, 0.25, 0.5072]], "relaxed_in": "r²SCAN+rVV10", "starting_structure": "a calculated one, made by putting other elements into a structure from the Materials Project or the Crystallography Open Database and relaxing it with the learned potential PET-OMat"}, "ground_state": {"method": "r²SCAN+rVV10", "program": "dft", "energy_above_hull_meV_per_atom": 84, "magnetic_order": "none"}, "notes_on_the_results": {"notes": ["The plasma frequency is 4.11 eV along b, 3.91 normal to the bc plane and 2.22 along c, with a root mean square of 3.51. On their own k-mesh, these sums have 0.38 states per eV and atom at the Fermi level.", "The resistivity times λ is 18.0 × 10⁻¹⁶ Ω m² along b, 20.9 normal to the bc plane and 51.6 along c, with a harmonic mean of 24.4."]}, "run_times": {"this_property": ["r²SCAN+rVV10 single point with band energies, 13 runs (10 atoms, 168 k-points): from 10 s (bands at 224 k-points) to 47 s (bands at 1,099 k-points) on 16 vCPUs (AMD EPYC), summing to 6.4 min.", "BoltzTraP2, band interpolation and Boltzmann transport, 4 runs (10 atoms, 6 bands): from 3 s (88 irreducible k-points) to 11 s (1,607 irreducible k-points) on 4 vCPUs (AMD EPYC), summing to 26 s.", "BoltzTraP2, band interpolation and Boltzmann transport (10 atoms, 6 bands, 4,396 irreducible k-points): 63 s on 32 vCPUs (Intel Xeon).", "Together these used 2.3 vCPU-hours."]}}